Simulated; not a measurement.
{"title": "The residual resistivity of CuAl2 (θ phase) with Zn on sites of Al, 6.2 for each 100 of all its sites, which is 9% of its Al sites", "composition, at.%": {"Cu": 33.3, "Al": 60.5, "Zn": 6.2}, "the perfect crystal": "CuAl2 (θ phase), I4/mcm (140)", "series": ["The residual resistivity of CuAl2 (θ phase) with Zn on sites of Al", "The residual resistivity of CuAl2 (θ phase) with defects, about 6 for each 100 of all the crystal's sites", "The residual resistivity of aluminides with Zn on sites of Al, about 6 for each 100 of all the crystal's sites"], "method": "The Kubo–Greenwood formula, summed by our own script on the levels and velocities of plane-wave PAW DFT in VASP 6.6.1, in r²SCAN, PBEsol and LDA, all on structures that PBEsol relaxed at 400 eV on 2×2×2 k-points. Each method has one self-consistent run on each cell, on 8 other inequivalent k-points, at 400 eV, with a Gaussian smearing of 0.1 eV and the PBE PAW datasets Al, Cu and Zn. The runs have no spin, and no moments were tried. A periodic cell conducts perfectly by itself, so each one's conductivity, as a mean over directions, was summed with an added scattering rate η of 0.1 to 0.5 eV (a Lorentzian's half width), and fitted to 1/(ρ + aη) + cη. The result is the cells' mean ρ, and the extrapolation is our own. The atoms are at rest, so it leaves out phonons, as well as grain boundaries, surfaces, spin–orbit coupling and localisation beyond the cell.", "structures found by": "Three supercells of different shapes each had 70 Cu and 140 Al sites. In each, 13 random Al atoms were replaced by Zn. Each cell was shaken and relaxed on the learned potential PET-MAD, and PBEsol then relaxed its atoms and its cell. The disorder is frozen in, and wasn't annealed. We didn't calculate whether the crystal would hold so much, or would hold it in this form, so a real film may instead have other defects, clusters or a second phase.", "our tests": "We compared about 680 of our results with about 3 defects for each 100 sites, in PBEsol, with the dilute limit by another method and program, which they needn't match exactly. In hosts with ample carriers, about 530 defects with no spin gave a median of 0.99 times that limit, with four fifths between 0.78 and 1.22 times, and all between 0.3 and 2.5. Another 70 weak scatterers, whose limit is under 5 µΩ·cm, gave 0.8 to 2.3 times, and 34 that were run with spin 0.2 to 1.9. In semimetals and other hosts with few carriers, 46 gave 0.1 to 3.3 times. That leaves out the cases that we call unresolved and ten whose guests lay in another place, and no larger amount was compared. The functionals share these errors, so their spread is no bound on them.", "lab check": "This method narrowly passed its lab check on crystals. r²SCAN (or PBEsol, for three with moments) was off by a factor of 1.32 on average, where our limit for passing is 1.35, against the measured residual resistivities of 21 crystals with 2 to 26% of vacancies or solutes. It gave 0.6 to 1.3 times the measured value, but 3.5 times for one nitride whose perfect crystal is unstable. It put in the right order all ten pairs that differ only in amount, and whose measured values differ by over 20%. None had interstitials or exchanged atoms, and none was of NiAl, TiN, Ru, Mo, Rh or Ir.", "doubts": ["The perfect crystal should give zero, but gives 0.77 µΩ·cm in r²SCAN, 0.72 µΩ·cm in PBEsol and 0.66 µΩ·cm in LDA, as the fit can take low transitions between a crystal's own bands for scattering. This value may be too high by about as much."], "the methods' range, as % of their mean": 16, "each element's rough share of the states at the Fermi level within the atoms' spheres, in r²SCAN, %": {"Cu": 53, "Al": 40, "Zn": 7}, "the first cell": {"vectors, Å": [[-12.015, -5.962, 4.711], [-6.058, 11.981, -4.765], [-3.048, -9.028, -11.992]], "atoms, Å": [["Al", -17.14, -2.05, -9.63], ["Al", -16.05, -5.05, -9.63], ["Al", -17.14, -3.95, -7.25], ["Al", -14.14, 0.93, -12.0], ["Al", -13.06, -2.08, -12.0], ["Al", -14.14, -0.97, -9.61], ["Al", -5.08, -8.06, -9.6], ["Al", -10.04, -0.98, -12.0], ["Al", -11.13, 2.01, -12.0], ["Al", -14.12, -5.06, -7.24], ["Al", -13.0, -9.94, -4.88], ["Al", -13.01, -8.06, -7.26], ["Al", -14.1, -6.94, -4.87], ["Al", -11.14, -2.09, -9.6], ["Al", -10.01, -6.96, -7.25], ["Al", -10.03, -5.08, -9.63], ["Al", -11.12, -3.97, -7.23], ["Al", -8.14, 0.93, -11.98], ["Al", -7.01, -3.96, -9.61], ["Al", -7.03, -2.07, -11.99], ["Al", -8.12, -0.97, -9.59], ["Al", -8.1, -5.06, -7.22], ["Al", -13.03, 2.03, -9.6], ["Al", -6.98, -8.06, -7.23], ["Al", -8.07, -6.97, -4.82], ["Al", -5.09, -2.06, -9.6], ["Al", -3.99, -6.96, -7.21], ["Al", -4.0, -5.07, -9.6], ["Al", -5.1, -3.95, -7.2], ["Al", -11.08, -8.05, -4.85], ["Al", -16.04, -0.95, -7.24], ["Al", -16.05, 0.94, -9.62], ["Al", -17.13, 2.04, -7.23], ["Al", -14.11, 0.94, -7.21], ["Al", -13.04, -2.07, -7.22], ["Al", -14.11, -0.94, -4.83], ["Al", -11.13, 3.94, -9.57], ["Al", -10.01, -0.96, -7.21], ["Al", -10.04, 0.94, -9.58], ["Al", -2.07, -5.06, -7.19], ["Al", -7.03, 2.03, -9.58], ["Al", -19.05, -2.04, -7.25], ["Al", -8.12, 5.03, -9.57], ["Al", -11.12, -2.08, -4.83], ["Al", -9.98, -6.96, -2.46], ["Al", -10.0, -5.07, -4.85], ["Al", -11.11, -3.96, -2.45], ["Al", -8.09, 0.95, -7.17], ["Al", -7.01, -3.95, -4.82], ["Al", -7.02, -2.05, -7.19], ["Al", -17.13, -2.03, -4.84], ["Al", -3.98, -0.95, -7.21], ["Al", -16.02, -5.03, -4.87], ["Al", -5.1, 2.04, -7.17], ["Al", -5.08, -2.04, -4.79], ["Al", -10.04, 5.03, -7.18], ["Al", -3.98, -5.05, -4.81], ["Al", -5.09, -3.91, -2.43], ["Al", -14.07, -5.0, -2.46], ["Al", -19.05, 2.06, -4.86], ["Al", -12.99, -8.04, -2.48], ["Al", -2.06, -0.96, -4.8], ["Al", -17.12, 3.95, -4.83], ["Al", -16.0, -0.9, -2.46], ["Al", -16.03, 0.96, -4.83], ["Al", -17.12, 2.07, -2.44], ["Al", -8.07, -5.04, -2.44], ["Al", -13.0, 2.05, -4.82], ["Al", -14.11, 5.04, -4.83], ["Al", -13.01, -2.04, -2.45], ["Al", -14.1, -0.92, -0.07], ["Al", -9.97, -0.95, -2.45], ["Al", -9.97, 0.93, -4.82], ["Al", -11.1, 2.04, -2.44], ["Al", -8.11, 6.94, -7.17], ["Al", -7.02, 3.94, -7.17], ["Al", -8.11, 5.03, -4.79], ["Al", -11.11, -2.06, -0.05], ["Al", -16.03, 5.06, -2.44], ["Al", -9.98, -5.04, -0.07], ["Al", -11.08, -3.92, 2.32], ["Al", -8.05, 0.96, -2.42], ["Al", -6.99, -3.93, -0.06], ["Al", -8.05, -0.95, -0.07], ["Al", -5.13, 3.92, -4.78], ["Al", -3.96, -0.94, -2.42], ["Al", -3.97, 0.95, -4.8], ["Al", -5.08, 2.05, -2.4], ["Al", -2.05, 0.97, -2.41], ["Al", -7.02, 8.04, -4.77], ["Al", -0.97, -2.05, -2.4], ["Al", -2.04, -0.96, 0.01], ["Al", -14.11, 6.96, -2.42], ["Al", -13.01, 2.06, -0.07], ["Al", -13.02, 3.96, -2.43], ["Al", -17.16, -3.96, -12.02], ["Al", -5.06, -2.04, -0.03], ["Al", -10.03, 5.03, -2.44], ["Al", -10.03, 6.94, -4.8], ["Al", -11.12, 8.05, -2.41], ["Al", -14.14, -5.06, -12.0], ["Al", -13.02, -9.95, -9.67], ["Al", -9.97, 0.96, -0.04], ["Al", -14.13, -6.96, -9.63], ["Al", -8.11, 6.94, -2.39], ["Al", -7.01, 3.95, -2.4], ["Al", -11.14, -3.98, -12.0], ["Al", -17.12, 3.98, -0.04], ["Al", -3.98, 5.06, -2.39], ["Al", -16.02, 0.98, -0.06], ["Al", -8.16, -0.96, -14.37], ["Al", -11.09, -8.05, -9.65], ["Al", -16.06, -0.97, -12.02], ["Al", -10.01, -11.05, -9.65], ["Al", -11.09, -9.95, -7.25], ["Al", -8.13, -5.09, -12.0], ["Al", -6.99, -9.97, -9.63], ["Al", -3.95, 0.95, -0.02], ["Al", -8.1, -6.97, -9.62], ["Al", -17.12, -8.03, -9.63], ["Al", -4.01, -6.97, -12.0], ["Al", -12.99, -2.02, 2.32], ["Al", -5.1, -3.97, -11.99], ["Al", -14.11, -11.04, -7.27], ["Al", -19.06, -3.94, -9.65], ["Al", -19.07, -2.05, -12.04], ["Al", -14.1, -12.92, -4.88], ["Cu", -18.12, -5.98, -8.45], ["Cu", -6.08, -0.02, -10.78], ["Cu", -15.11, -3.01, -10.82], ["Cu", -15.1, -3.01, -8.43], ["Cu", -12.11, -0.04, -13.19], ["Cu", -12.08, -0.03, -10.8], ["Cu", -15.06, -9.0, -6.07], ["Cu", -15.06, -8.98, -3.68], ["Cu", -12.06, -6.02, -8.44], ["Cu", -12.05, -6.02, -6.05], ["Cu", -9.08, -3.02, -10.8], ["Cu", -9.07, -3.02, -8.41], ["Cu", -9.03, -9.0, -6.04], ["Cu", -15.08, 2.97, -8.41], ["Cu", -6.05, -6.0, -8.41], ["Cu", -6.04, -6.0, -6.02], ["Cu", -18.1, 0.0, -8.44], ["Cu", -18.09, 0.01, -6.04], ["Cu", -15.09, -2.99, -6.04], ["Cu", -15.07, -2.97, -3.65], ["Cu", -12.09, -0.03, -8.41], ["Cu", -12.06, -0.02, -6.02], ["Cu", -9.09, 2.98, -10.77], ["Cu", -9.07, 2.99, -8.38], ["Cu", -12.04, -6.01, -3.66], ["Cu", -12.02, -6.0, -1.27], ["Cu", -9.07, -3.02, -6.02], ["Cu", -9.07, -3.03, -3.64], ["Cu", -6.06, -0.01, -8.39], ["Cu", -6.01, -0.02, -6.0], ["Cu", -6.02, -5.98, -3.63], ["Cu", -12.07, 6.02, -6.0], ["Cu", -3.03, -3.0, -6.0], ["Cu", -3.02, -3.0, -3.61], ["Cu", -6.07, 5.98, -8.36], ["Cu", -6.05, 5.98, -5.97], ["Cu", -15.07, 2.98, -6.02], ["Cu", -15.07, 3.01, -3.63], ["Cu", -15.07, -2.95, -1.27], ["Cu", -3.05, 3.01, -3.59], ["Cu", -12.03, -0.01, -3.63], ["Cu", -12.02, -0.01, -1.25], ["Cu", -9.07, 3.0, -5.99], ["Cu", -9.06, 2.98, -3.61], ["Cu", -12.02, -5.99, 1.12], ["Cu", -12.02, -5.96, 3.51], ["Cu", -9.05, -3.0, -1.25], ["Cu", -9.03, -2.98, 1.13], ["Cu", -5.99, 0.01, -3.61], ["Cu", -5.99, 0.0, -1.23], ["Cu", -9.07, 8.99, -5.98], ["Cu", -9.07, 8.98, -3.59], ["Cu", -15.07, 3.03, -1.24], ["Cu", -18.11, -6.01, -10.84], ["Cu", -12.08, 6.01, -3.62], ["Cu", -12.06, 6.0, -1.22], ["Cu", -12.04, 0.02, 1.14], ["Cu", -15.06, -9.01, -8.46], ["Cu", -9.06, 3.01, -1.22], ["Cu", -12.08, -6.03, -10.83], ["Cu", -6.05, 6.0, -3.58], ["Cu", -9.09, -3.03, -13.19], ["Cu", -12.06, -11.99, -8.47], ["Cu", -12.05, -11.99, -6.07], ["Cu", -9.05, -9.03, -10.83], ["Cu", -9.04, -9.01, -8.44], ["Cu", -3.02, 3.01, -1.2], ["Cu", -6.06, -6.02, -10.8], ["Cu", -9.09, 2.98, -15.56], ["Cu", -9.08, 2.98, -13.17], ["Zn", -16.04, -6.95, -7.27], ["Zn", -13.05, -3.98, -9.63], ["Zn", -10.07, 0.94, -14.38], ["Zn", -13.04, -3.97, -4.86], ["Zn", -11.11, 2.03, -7.19], ["Zn", -8.05, -0.99, -4.8], ["Zn", -13.04, 3.97, -7.2], ["Zn", -14.08, 0.98, -2.43], ["Zn", -13.02, -3.95, -0.08], ["Zn", -11.12, 3.95, -4.82], ["Zn", -7.03, 2.0, -4.81], ["Zn", -7.01, -2.02, -2.44], ["Zn", -6.99, 2.05, -0.03]]}, "run_times": ["relaxations with the learned potential PET-MAD, and not DFT, 4 runs (210 atoms): 30 to 43 s each on 4 vCPUs (AMD EPYC, Intel Xeon).", "PBEsol relaxation, in VASP, 4 runs (210 atoms): 405 to 2,728 s each on 32 vCPUs (AMD EPYC, Intel Xeon).", "r²SCAN single point with optical matrix elements, in VASP, 6 runs (210 atoms): 1,344 to 3,505 s each on 32 vCPUs (AMD EPYC, Intel Xeon).", "PBEsol single point with optical matrix elements, in VASP, 6 runs (210 atoms): 1,406 to 2,403 s each on 32 vCPUs (AMD EPYC, Intel Xeon).", "LDA single point with optical matrix elements, in VASP, 6 runs (210 atoms): 1,351 to 2,138 s each on 32 vCPUs (AMD EPYC, Intel Xeon)."]}